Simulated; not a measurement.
{"formula": "Ga3AlN4", "space_group": "Pm", "property": "point defect", "of": {"defect": "Al on Ga's site", "site": ["Ga", "1b", 0.0001, 0.5, 0.4964]}, "method": {"name": "r²SCAN supercell at one k-point, searched from several starting structures in PBEsol, corrected for its size, and set against HSE06's band edges", "program": "VASP 6.6.1, with our DFT code for the band edges and the permittivity, and pydefect 0.10.1 for the correction", "known_error": "This sort of defect wasn't checked systematically, but donors' levels deeper than 0.1 eV were 0.4 eV from measured ones on average, and anion vacancies' 0.6 eV; formation energies were 0.5 eV off for Schottky and Frenkel pairs, nearly all in halides, and a like calculation of neutral oxygen vacancies was 0.8 eV off."}, "notes": ["An electron that might trap itself beside it wasn't sought. Only the nearest neighbours are listed, so longer bonds may be left out. HSE06 often makes so wide a gap too narrow, by a few tenths of an eV or, in the widest, by over 2 eV, so levels may lie further from one edge or both than is given, and one just inside the true gap may be missed. The edges' error also passes into the formation energies of charged states, and of those with a shallow or localised carrier.", "The remaining notes are on the crystal's structure and ground state.", "The gap in r²SCAN is typically 20 to 30% too narrow, by our tests."], "caution": "Some of these results are doubtful; see the notes after them.", "structure": {"cell": {"a": 5.139, "b": 3.163, "c": 5.477, "beta": 90.04}, "sites": [["Ga", "1a", 0, 0, 0], ["Ga", "1a", 0.4994, 0, 0.6653], ["Ga", "1b", 0.0001, 0.5, 0.4964], ["Al", "1b", 0.4987, 0.5, 0.1642], ["N", "1a", 0.3819, 0, 0.0055], ["N", "1a", 0.879, 0, 0.6653], ["N", "1b", 0.3798, 0.5, 0.4909], ["N", "1b", 0.8675, 0.5, 0.1642]], "relaxed_in": "r²SCAN", "starting_structure": "a calculated one from the Materials Project"}, "values": {"host_band_gap_eV": 3.72, "stable_charges": [0], "transition_levels": [], "formation_energy_with_fermi_level_at_valence_band_top_eV": {"0": -0.09}, "formation_energy_with_fermi_level_in_mid_gap_eV": -0.09, "growth_for_these_energies": {"favours_the_defect": "most", "chemical_potentials_from_elements_at_0_K_eV": {"Al": -1.96, "Ga": 0.0}, "in_equilibrium_with": ["solid AlN from the Materials Project"]}}, "ground_state": {"method": "r²SCAN", "program": "our DFT code", "energy_above_hull_meV_per_atom": 4, "magnetic_order": "none"}, "notes_on_the_results": {"notes": ["Charges from +2 to −2 were calculated, in a supercell of 64 atoms whose images lie 9.8 Å apart. There, at one mean-value k-point, away from Γ, VASP relaxed 16 defect structures with PBEsol, and then, with r²SCAN, the best at each charge that the defect held. A relaxation stops, often at its first step in the second functional, once it is predicted to gain under 4 meV more in the first or 8 meV in the second, and that gain is counted. One that runs out of steps may have up to 50 meV left. The size correction (after Kumagai and Oba) uses a static permittivity of 9.0 to 10.1 by axis. Of three sites it is on the one that is lowest at a charge of 0, by 0.03 and 0.07 eV in PBEsol. Its other charges were started only there, and on another site its levels may differ.", "Aligned by the mean electrostatic potential, HSE06's valence-band top lies 0.58 eV below r²SCAN's, and its conduction-band bottom 0.26 eV above r²SCAN's, whose gap is 2.88 eV with the supercell's settings. Unless it is said below, a deep level stays put while those edges move, so its depth changes by that edge's shift.", "The defect is neutral at every Fermi level, with no level in the gap.", "At a charge of 0, it has 4 N at 1.88 Å, where Ga had 4 N at 1.94 Å.", "These energies put the crystal 4 meV per atom above its competing phases of other formulas, which is within the functional's error, so it is taken as level with them, which narrows the chemical potentials' range or fixes them.", "With the Fermi level at the valence-band top, the formation energy is 2.02 eV at a charge of +2. By these runs that charge is never stable, and in a larger cell the defect may not keep it.", "N₂ is taken as no richer than at 1000 K and 1 bar, and all else is at 0 K. When neutral it costs about nothing, so it mixes freely with the host.", "The remaining notes are on the crystal's structure and ground state.", "An estimate puts this formula's other structure higher. It rests on a stored DFT result in our DFT code's r²SCAN."]}, "run_times": {"this_property": ["Our DFT code, r²SCAN single point (8 atoms, 90 k-points): 5 s on 4 vCPUs (AMD EPYC 9R45).", "Our DFT code, HSE06 single point with band energies (8 atoms, 108 k-points, bands at 1 k-point): 26 s on 16 vCPUs (Intel Xeon).", "Our DFT code, r²SCAN single point with band energies (8 atoms, 216 k-points, bands at 4 k-points): 6 s on 4 vCPUs (AMD EPYC 9R45).", "Our DFT code, r²SCAN DFPT Γ-point phonons, permittivity and Born charges with their ground state (8 atoms, 168 k-points, further k-points of its own for the field's response): 50 s on 4 vCPUs (Intel Xeon Platinum 8488C).", "pydefect, finite-size charge corrections, 15 runs: 2 to 3 s each on 4 vCPUs (Intel Xeon), summing to 35 s.", "Its runs, timed or not, include those on the perfect crystal, and any on an element, but not those behind its hull of competing phases."]}}